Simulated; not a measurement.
{"formula": "BaAgBiCl6", "space_group": "P-31c", "property": "Bader charges", "method": {"name": "r²SCAN+rVV10, with Bader's analysis of the density", "program": "our DFT code", "known_error": "In our tests on over 100 crystals, our DFT code's and VASP's mean charges of an element differed by 0.01 e in the median, and by about 0.3 e at most, in perchlorates, where our DFT code's match a calculation with all the electrons."}, "notes": ["A Bader charge is not an oxidation state: in a salt it's usually smaller, and in an alloy it also counts how the atoms share the space.", "Our own script averages the atoms' charges, and gives any maximum of the density on a bond between two like atoms of a non-metal or metalloid to those atoms.", "The values leave out spin–orbit coupling.", "The remaining notes are on the crystal's structure and ground state.", "r²SCAN+rVV10 puts Cu's and Ag's filled d levels too high, so such a compound's gap is typically 1 to 2 eV too narrow, and can close.", "With spin–orbit coupling a gap in r²SCAN+rVV10 is usually too narrow, so it needn't be nearer the real one than the gap without."], "structure": {"cell": {"a": 7.33, "c": 11.416}, "sites": [["Ag", "2b", 0, 0, 0], ["Ba", "2c", "1/3", "2/3", 0.25], ["Bi", "2d", "2/3", "1/3", 0.25], ["Cl", "12i", 0.0368, 0.3469, 0.6175]], "relaxed_in": "r²SCAN+rVV10", "starting_structure": "a calculated one from the Alexandria database"}, "values": {"mean_charges_e": {"Ag": 0.67, "Ba": 1.62, "Bi": 1.72, "Cl": -0.67}, "mean_basin_volumes_Å3": {"Ag": 20.6, "Ba": 28.0, "Bi": 20.4, "Cl": 32.4}}, "ground_state": {"method": "r²SCAN+rVV10", "program": "our DFT code", "energy_above_hull_meV_per_atom": 90, "magnetic_order": "none"}, "run_times": {"this_property": ["Our DFT code, r²SCAN+rVV10 single point with Bader charges (18 atoms, 81 k-points): 11 s on 16 vCPUs (Intel Xeon)."]}}